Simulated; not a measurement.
{"formula": "Zr2CuAuGa2", "space_group": "P3m1", "property": "optical response and colour of a metal", "method": {"name": "r²SCAN", "program": "dft", "known_error": "In our tests on 21 metals, its reflectance near 633 nm missed the measured one by 4 percentage points in the median, but by 19 to 28 in copper, TiN and AuAl₂, and in an earlier test by 38 in VN."}, "notes": ["The spectrum is that of independent particles, without local fields or spin–orbit coupling. The free electrons' damping isn't calculated, but taken as 0.1 eV. The transitions between bands are smeared by 0.1 eV, and their lifetimes, which would smooth peaks and dips, are left out.", "A reflectance is a flat surface's at normal incidence, and the colour is that of its mirror reflection in daylight. They and ε are means over polarisations. The film is free-standing and has that mean ε, and the sunlight is AM1.5G. The sphere is far smaller than the wavelength, and a value for a range is a mean over photon energy.", "The lowest plasmon is taken as the first energy at which ε₁ rises through zero with an ε₂ under 2, or under 5 if that zero is sharp. The strongest peak of energy loss can lie far higher. Over 8 eV ε₁ often grazes zero, so the plasmon can be many eV wide, and another zero could have counted. Its energy hasn't been tested against measurement."], "values": {"unscreened_plasma_energy_of_free_electrons_eV": 2.31, "least_unscreened_plasma_energy_over_polarisations_eV": 1.85, "polarisation_of_plasmon_and_onset": "across c", "lowest_plasmon_eV": 14.1, "interband_onset_eV": null, "reflectance_percent": {"450 nm": 49, "550 nm": 52, "633 nm": 53, "650 nm": 53}, "permittivity_at_633_nm": {"ε1": 7.6, "ε2": 24}, "interband_ε2": {"0.5 eV": 2.1, "0.75 eV": 32, "1 eV": 31, "1.25 eV": 19, "1.5 eV": 24, "2 eV": 24, "3 eV": 13, "5 eV": 10}, "colour_CIELAB": {"L*": 78, "a*": -1, "b*": 4, "C*": 4}, "sunlight_absorbed_by_an_opaque_piece_percent": 48, "daylight_through_a_10_nm_film_percent": 20, "width_of_hyperbolic_range_eV": 0.0, "absorption_of_a_small_sphere_in_water_um2_per_um3": {"400 to 700 nm": 13, "700 to 1350 nm": 4.0}, "mean_interband_ε2_from_800_to_2500_nm": 24}, "structure": {"cell": {"a": 4.269, "c": 6.684}, "sites": [["Zr", "1a", 0, 0, 0], ["Zr", "1a", 0, 0, 0.4867], ["Cu", "1b", "1/3", "2/3", 0.2049], ["Au", "1b", "1/3", "2/3", 0.79], ["Ga", "1c", "2/3", "1/3", 0.2677], ["Ga", "1c", "2/3", "1/3", 0.7027]], "relaxed_in": "r²SCAN", "starting_structure": "a calculated one from the Open Quantum Materials Database"}, "ground_state": {"method": "r²SCAN", "program": "dft", "energy_above_hull_meV_per_atom": 7, "magnetic_order": "none"}, "notes_on_the_results": {"notes": ["The free electrons' plasma energy is 2.31 eV (2.5 across c and 1.9 along c). The plasmon is given for light polarised across c, where the crystal conducts best. That polarisation's ε₁ first rises through zero at 0.39 eV, but with an ε₂ of 12 that is too damped to count as a plasmon. The lowest zero that is sharp, or has little loss, is the plasmon at 14.10 eV.", "Up to 8 eV, the mean ε₂ of the transitions between bands has local peaks of 39 at 0.9 eV, 30 at 1.7 eV and 12 at 5.8 eV. For light polarised across c, the ε₂ of the transitions between bands is already over 1 at 0.3 eV, the lowest energy that is looked at, so no onset is given. A clear window, in which it stays under 1 just above the plasmon, is looked for only where the plasmon lies under 5 eV.", "At 633 nm, by axis, ε is 12 + 21i across c and −1.8 + 30i along c. Depending on the polarisation, it reflects 49% across c and 61% along c, a contrast of 12 points.", "The absorption of a small sphere of it in water has no strong, clear peak between 0.5 and 5 eV, but rises to 46 μm² per μm³ by 5 eV. The sphere's plasmon needs ε₁ near −3.5 and a small ε₂.", "From 1.79 eV to 2.64 eV, ε₁ is negative for one polarisation and positive for another, and that is the widest of several such stretches. But to count as hyperbolic it has to be larger in size than ε₂ in both, and no such range is 0.05 eV wide. Within that stretch it comes nearest at 2.48 eV, where ε is 3.8 + 20i across c and −2.0 + 19i along c."]}, "run_times": {"this_property": ["r²SCAN single point with independent-particle optics (6 atoms, 700 k-points, 87 bands, k·p interpolation between the k-points): 83 s on 4 vCPUs (Intel Xeon)."]}}